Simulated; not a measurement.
{"formula": "Y4Cu5As8", "space_group": "Amm2", "property": "electric field gradients and quadrupole couplings", "method": {"name": "r²SCAN", "program": "dft", "known_error": "In our tests on 74 crystals, 83 quadrupole couplings of various elements lay typically 10% from the measured ones, and within 25% four times in five, though small ones can be far off."}, "notes": ["The gradients are for atoms at rest. Vzz is the tensor's principal value of largest size. A coupling is the size of eQVzz/h, for the isotope's tabulated quadrupole moment Q (Stone, IAEA, INDC(NDS)-0833, 2021). A site's number counts its element's sites in the structure's order."], "caution": "Some of these results are doubtful; see the notes after them.", "values": {"sites": {"Y1": {"Vzz_1e21_V_per_m2": 2.23, "asymmetry": 0.04}, "Y2": {"Vzz_1e21_V_per_m2": 2.08, "asymmetry": 0.33}, "Y3": {"Vzz_1e21_V_per_m2": 2.38, "asymmetry": 0.07}, "Y4": {"Vzz_1e21_V_per_m2": 0.83, "asymmetry": 0.71}, "Cu1": {"Vzz_1e21_V_per_m2": -0.97, "asymmetry": 0.12, "Vzz_axis": "along c (towards a neighbouring As)", "isotope": "63Cu", "quadrupole_coupling_size_MHz": 5.15, "highest_NQR_line_MHz": 2.58}, "Cu2": {"Vzz_1e21_V_per_m2": -0.65, "asymmetry": 0.51, "Vzz_axis": "at 89° to its shortest bond (to As)", "isotope": "63Cu", "quadrupole_coupling_size_MHz": 3.46, "highest_NQR_line_MHz": 1.8}, "As1": {"Vzz_1e21_V_per_m2": 4.6, "asymmetry": 0.03, "isotope": "75As", "quadrupole_coupling_size_MHz": 34.6, "highest_NQR_line_MHz": 17.3}, "As2": {"Vzz_1e21_V_per_m2": 3.04, "asymmetry": 0.58, "isotope": "75As", "quadrupole_coupling_size_MHz": 22.9, "highest_NQR_line_MHz": 12.1}, "As3": {"Vzz_1e21_V_per_m2": 2.67, "asymmetry": 0.64, "isotope": "75As", "quadrupole_coupling_size_MHz": 20.1, "highest_NQR_line_MHz": 10.7}, "As4": {"Vzz_1e21_V_per_m2": 3.62, "asymmetry": 0.04, "isotope": "75As", "quadrupole_coupling_size_MHz": 27.2, "highest_NQR_line_MHz": 13.6}, "As5": {"Vzz_1e21_V_per_m2": -22.8, "asymmetry": 0.17, "isotope": "75As", "quadrupole_coupling_size_MHz": 171, "highest_NQR_line_MHz": 86.1}}}, "structure": {"cell": {"a": 5.61, "b": 5.607, "c": 19.783}, "sites": [["Y", "2a", 0, 0, -0.0003], ["Y", "2a", 0, 0, 0.2408], ["Y", "2b", 0.5, 0, 0.5], ["Y", "2b", 0.5, 0, 0.7404], ["Cu", "2a", 0, 0, 0.558], ["Cu", "8f", 0.2588, 0.2397, 0.8698], ["As", "2a", 0, 0, 0.4396], ["As", "2a", 0, 0, 0.7915], ["As", "2b", 0.5, 0, 0.2926], ["As", "2b", 0.5, 0, 0.9516], ["As", "8f", 0.2648, 0.2339, 0.1228]], "relaxed_in": "r²SCAN", "starting_structure": "a guess, made by putting other elements into another crystal's structure, and relaxing or resizing it with learned potentials"}, "ground_state": {"method": "r²SCAN", "program": "dft", "energy_above_hull_meV_per_atom": 42, "magnetic_order": "none"}, "notes_on_the_results": {"notes": ["At Cu1, a coarser mesh of k-points changes the gradient by 12%.", "By Löwdin's projections, Cu1's d orbitals hold 9.71 electrons, and dxy + dx²−y² − (dxz + dyz)/2 − dz² is +0.01, with z along the axis of Vzz; Cu2's d orbitals hold 9.76 electrons, and dxy + dx²−y² − (dxz + dyz)/2 − dz² is −0.02, with z along the axis of Vzz. These counts move charge from anions to cations, so they compare only between sites with like neighbours, and to about 0.03 electron. A positive imbalance makes Vzz more positive, but uneven p orbitals, which aren't counted, often outweigh it.", "At Y1, Y2, Y3, Y4, As1, As2, As3, As4 and As5, a coarser mesh of k-points may change the gradient by up to a quarter, or by 0.04 × 10²¹ V/m² where it is small."]}, "run_times": {"this_property": ["r²SCAN single point with electric field gradients, 2 runs (17 atoms): 17 s (280 k-points) and 43 s (672 k-points) on 16 vCPUs (AMD EPYC).", "r²SCAN single point (17 atoms, 280 k-points): 35 s on 16 vCPUs (AMD EPYC).", "Together these used 25 vCPU-minutes."]}}